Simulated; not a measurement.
{"material": "amorphous Zr₀.₇Al₀.₃O₁.₅₉N₀.₁₈ on GaN", "family": "amorphous insulators on GaN and silicon carbide", "design": {"channel": "GaN", "host": "Zr", "guest": "Al", "share": 0.3, "nitrogen": 0.1}, "what": "one periodic stack of amorphous Zr₀.₇Al₀.₃O₁.₅₉N₀.₁₈ and GaN(0001), with two interfaces", "formula": "Al12Ga120Zr28H18N128O71", "method": "Quenched from the melt with the learned potential PET-MAD, and partly relaxed in r²SCAN with the channel's inner planes held. The barriers use this stack's line-up, HSE06 edges for the channel, and dielectric-dependent PBE0 edges for the vibrating glass. The channel is two mirrored halves, whose backs are capped with hydrogen and face each other across a gap.", "check_against_measurements": {"summary": "Barriers for holes were compared with 18 photoemission values from three groups, mostly of simple oxides on GaN. A change of insulator within one group's values was 0.63 eV off, against 1.03 eV for predicting no change, but among the metal oxides alone it was hardly better than predicting no change. Barriers for electrons failed the same check (1.6 eV off, no better than no change), and oxynitrides, the interface's own dipole and the other properties are unchecked.", "properties": {"barrier for holes": {"bar": "missed, with an error in a change of 0.63 eV, where 0.5 was allowed and predicting no change gives 1.03", "least_change_taken_as_resolved": "0.65 eV"}}, "failed": {"barrier for electrons": "an error in a change of 1.63 eV, against a bar of 0.50 and 1.60 for predicting no change"}}, "known_limit": "Against 12 measured cases on GaN and SiC, ten of this method's conduction edges were within about 0.8 eV, as often high as low. MgO's was about 3 eV too low, and that of an oxide of Al and Ti 1.5 eV too high. So a change in the barrier for electrons between insulators was no better than predicting none.", "caveats": ["By our own rule, a cell is partly crystallised if its cations' strongest Bragg peak is over half a perfect crystal's. Glassy ones have 0.15 to 0.4 of it, and some lie between.", "The hybrid's gaps of these glasses can miss those of real films by about 2 eV either way. Silica's is 9.9 eV against a measured 8.9 (Afanas'ev and Stesmans, 2000), and MgO's barriers on GaN are 2.3 eV for holes and 0.1 for electrons, against a measured 1.2 and 2.8 (Supardan and colleagues, 2019)."], "against_photoemission": "This very pair wasn't compared. In the check's ZrO₂ on GaN, the insulator's conduction edge over the channel's valence edge is 0.32 eV below one group's measured value, and the barrier for holes is 0.75 eV above one group's measured value. Nitrogen moves the valence edge, and this design may miss by another amount.", "quench_ps": 13.8, "partly_crystallised": false, "strongest_bragg_peak_of_the_cations": 0.26, "barriers_ev": {"electrons": 1.488, "holes": 0.469}, "r2scan_gap_at_one_k_point_ev": 1.932, "largest_force_left_ev_angstrom": 0.087, "structure_from_learned_potential": {"lattice_angstrom": [[9.567, 5.524, 0.0], [-9.567, 5.524, 0.0], [0.0, 0.0, 44.475]], "sites_fractional": [["Ga", 0.0061, 0.5029, 0.6323], ["Ga", 0.1763, 0.8355, 0.6333], ["Ga", 0.0124, 0.0038, 0.6318], ["Ga", 0.1712, 0.3381, 0.6285], ["Ga", 0.3422, 0.6682, 0.6278], ["Ga", 0.343, 0.1731, 0.6292], ["Ga", 0.5043, 0.5004, 0.6293], ["Ga", 0.6802, 0.8407, 0.632], ["Ga", 0.5092, 0.0039, 0.6299], ["Ga", 0.6734, 0.3357, 0.6305], ["Ga", 0.8459, 0.6716, 0.634], ["Ga", 0.838, 0.1691, 0.6307], ["N", 0.1723, 0.6683, 0.6169], ["N", 0.3396, 0.0018, 0.6168], ["N", 0.1739, 0.1715, 0.6164], ["N", 0.3397, 0.5018, 0.6147], ["N", 0.5117, 0.8369, 0.616], ["N", 0.5085, 0.3372, 0.6151], ["N", 0.6765, 0.6701, 0.6188], ["N", 0.8457, 0.0062, 0.6168], ["N", 0.673, 0.1696, 0.6161], ["N", 0.8407, 0.505, 0.6177], ["N", 0.0096, 0.8351, 0.6173], ["N", 0.0018, 0.3366, 0.6162], ["Ga", 0.1665, 0.6669, 0.5728], ["Ga", 0.3335, 0.9993, 0.5727], ["Ga", 0.167, 0.1666, 0.5724], ["Ga", 0.3342, 0.5001, 0.5714], ["Ga", 0.5023, 0.8342, 0.5722], ["Ga", 0.5011, 0.3337, 0.5718], ["Ga", 0.6689, 0.6677, 0.5734], ["Ga", 0.8352, 0.001, 0.5728], ["Ga", 0.6674, 0.1671, 0.5723], ["Ga", 0.8345, 0.5013, 0.5732], ["Ga", 0.0012, 0.8332, 0.5733], ["Ga", 0.9995, 0.334, 0.5724], ["N", 0.0, 0.5, 0.5581], ["N", 0.1667, 0.8333, 0.5581], ["N", 0.0, 0.0, 0.5581], ["N", 0.1667, 0.3333, 0.5581], ["N", 0.3333, 0.6667, 0.5581], ["N", 0.3333, 0.1667, 0.5581], ["N", 0.5, 0.5, 0.5581], ["N", 0.6667, 0.8333, 0.5581], ["N", 0.5, 0.0, 0.5581], ["N", 0.6667, 0.3333, 0.5581], ["N", 0.8333, 0.6667, 0.5581], ["N", 0.8333, 0.1667, 0.5581], ["Ga", 0.0, 0.5, 0.5141], ["Ga", 0.1667, 0.8333, 0.5141], ["Ga", 0.0, 0.0, 0.5141], ["Ga", 0.1667, 0.3333, 0.5141], ["Ga", 0.3333, 0.6667, 0.5141], ["Ga", 0.3333, 0.1667, 0.5141], ["Ga", 0.5, 0.5, 0.5141], ["Ga", 0.6667, 0.8333, 0.5141], ["Ga", 0.5, 0.0, 0.5141], ["Ga", 0.6667, 0.3333, 0.5141], ["Ga", 0.8333, 0.6667, 0.5141], ["Ga", 0.8333, 0.1667, 0.5141], ["N", 0.1667, 0.6667, 0.4997], ["N", 0.3333, 1.0, 0.4997], ["N", 0.1667, 0.1667, 0.4997], ["N", 0.3333, 0.5, 0.4997], ["N", 0.5, 0.8333, 0.4997], ["N", 0.5, 0.3333, 0.4997], ["N", 0.6667, 0.6667, 0.4997], ["N", 0.8333, 1.0, 0.4997], ["N", 0.6667, 0.1667, 0.4997], ["N", 0.8333, 0.5, 0.4997], ["N", 0.0, 0.8333, 0.4997], ["N", 1.0, 0.3333, 0.4997], ["Ga", 0.1667, 0.6667, 0.4557], ["Ga", 0.3333, 1.0, 0.4557], ["Ga", 0.1667, 0.1667, 0.4557], ["Ga", 0.3333, 0.5, 0.4557], ["Ga", 0.5, 0.8333, 0.4557], ["Ga", 0.5, 0.3333, 0.4557], ["Ga", 0.6667, 0.6667, 0.4557], ["Ga", 0.8333, 1.0, 0.4557], ["Ga", 0.6667, 0.1667, 0.4557], ["Ga", 0.8333, 0.5, 0.4557], ["Ga", 0.0, 0.8333, 0.4557], ["Ga", 1.0, 0.3333, 0.4557], ["N", 0.0, 0.5, 0.4413], ["N", 0.1667, 0.8333, 0.4413], ["N", 0.0, 0.0, 0.4413], ["N", 0.1667, 0.3333, 0.4413], ["N", 0.3333, 0.6667, 0.4413], ["N", 0.3333, 0.1667, 0.4413], ["N", 0.5, 0.5, 0.4413], ["N", 0.6667, 0.8333, 0.4413], ["N", 0.5, 0.0, 0.4413], ["N", 0.6667, 0.3333, 0.4413], ["N", 0.8333, 0.6667, 0.4413], ["N", 0.8333, 0.1667, 0.4413], ["Ga", 0.0, 0.5, 0.3973], ["Ga", 0.1667, 0.8333, 0.3973], ["Ga", 0.0, 0.0, 0.3973], ["Ga", 0.1667, 0.3333, 0.3973], ["Ga", 0.3333, 0.6667, 0.3973], ["Ga", 0.3333, 0.1667, 0.3973], ["Ga", 0.5, 0.5, 0.3973], ["Ga", 0.6667, 0.8333, 0.3973], ["Ga", 0.5, 0.0, 0.3973], ["Ga", 0.6667, 0.3333, 0.3973], ["Ga", 0.8333, 0.6667, 0.3973], ["Ga", 0.8333, 0.1667, 0.3973], ["N", 0.1667, 0.6667, 0.3829], ["N", 0.3333, 1.0, 0.3829], ["N", 0.1667, 0.1667, 0.3829], ["N", 0.3333, 0.5, 0.3829], ["N", 0.5, 0.8333, 0.3829], ["N", 0.5, 0.3333, 0.3829], ["N", 0.6667, 0.6667, 0.3829], ["N", 0.8333, 1.0, 0.3829], ["N", 0.6667, 0.1667, 0.3829], ["N", 0.8333, 0.5, 0.3829], ["N", 0.0, 0.8333, 0.3829], ["N", 1.0, 0.3333, 0.3829], ["H", 0.3333, 1.0, 0.36], ["H", 0.1667, 0.1667, 0.36], ["H", 0.3333, 0.5, 0.36], ["H", 0.5, 0.8333, 0.36], ["H", 0.6667, 0.6667, 0.36], ["H", 0.6667, 0.1667, 0.36], ["H", 0.8333, 0.5, 0.36], ["H", 0.0, 0.8333, 0.36], ["H", 1.0, 0.3333, 0.36], ["Ga", 0.9971, 0.5005, 0.002], ["Ga", 0.1614, 0.8324, 0.9988], ["Ga", 0.9984, 0.0008, 0.0009], ["Ga", 0.1612, 0.3288, 0.9991], ["Ga", 0.3364, 0.669, 0.0015], ["Ga", 0.3298, 0.163, 0.9994], ["Ga", 0.4962, 0.4956, 0.9987], ["Ga", 0.6686, 0.8326, 0.0009], ["Ga", 0.5016, 0.9968, 0.9999], ["Ga", 0.6645, 0.3287, 0.9998], ["Ga", 0.8315, 0.6663, 0.0019], ["Ga", 0.8344, 0.166, 0.0009], ["N", 0.1671, 0.6677, 0.0135], ["N", 0.3324, 0.9956, 0.0134], ["N", 0.1671, 0.1679, 0.0146], ["N", 0.3292, 0.4968, 0.0135], ["N", 0.5025, 0.8328, 0.0151], ["N", 0.4983, 0.3299, 0.0134], ["N", 0.662, 0.6626, 0.0142], ["N", 0.8303, 0.9995, 0.0156], ["N", 0.6659, 0.1638, 0.0147], ["N", 0.8281, 0.4975, 0.0151], ["N", 0.9983, 0.8332, 0.0156], ["N", 0.0004, 0.3353, 0.0151], ["Ga", 0.1669, 0.6675, 0.0582], ["Ga", 0.3331, 0.9992, 0.0578], ["Ga", 0.167, 0.1671, 0.0583], ["Ga", 0.3326, 0.4989, 0.0579], ["Ga", 0.5009, 0.8339, 0.0588], ["Ga", 0.4999, 0.3328, 0.0578], ["Ga", 0.6657, 0.6659, 0.0584], ["Ga", 0.8331, 0.0, 0.0589], ["Ga", 0.6667, 0.1663, 0.0584], ["Ga", 0.8321, 0.4994, 0.0588], ["Ga", 0.0003, 0.8337, 0.0588], ["Ga", 0.0006, 0.3335, 0.0587], ["N", 0.0, 0.5, 0.0728], ["N", 0.1667, 0.8333, 0.0728], ["N", 0.0, 0.0, 0.0728], ["N", 0.1667, 0.3333, 0.0728], ["N", 0.3333, 0.6667, 0.0728], ["N", 0.3333, 0.1667, 0.0728], ["N", 0.5, 0.5, 0.0728], ["N", 0.6667, 0.8333, 0.0728], ["N", 0.5, 0.0, 0.0728], ["N", 0.6667, 0.3333, 0.0728], ["N", 0.8333, 0.6667, 0.0728], ["N", 0.8333, 0.1667, 0.0728], ["Ga", 0.0, 0.5, 0.1168], ["Ga", 0.1667, 0.8333, 0.1168], ["Ga", 0.0, 0.0, 0.1168], ["Ga", 0.1667, 0.3333, 0.1168], ["Ga", 0.3333, 0.6667, 0.1168], ["Ga", 0.3333, 0.1667, 0.1168], ["Ga", 0.5, 0.5, 0.1168], ["Ga", 0.6667, 0.8333, 0.1168], ["Ga", 0.5, 0.0, 0.1168], ["Ga", 0.6667, 0.3333, 0.1168], ["Ga", 0.8333, 0.6667, 0.1168], ["Ga", 0.8333, 0.1667, 0.1168], ["N", 0.1667, 0.6667, 0.1312], ["N", 0.3333, 1.0, 0.1312], ["N", 0.1667, 0.1667, 0.1312], ["N", 0.3333, 0.5, 0.1312], ["N", 0.5, 0.8333, 0.1312], ["N", 0.5, 0.3333, 0.1312], ["N", 0.6667, 0.6667, 0.1312], ["N", 0.8333, 1.0, 0.1312], ["N", 0.6667, 0.1667, 0.1312], ["N", 0.8333, 0.5, 0.1312], ["N", 0.0, 0.8333, 0.1312], ["N", 1.0, 0.3333, 0.1312], ["Ga", 0.1667, 0.6667, 0.1752], ["Ga", 0.3333, 1.0, 0.1752], ["Ga", 0.1667, 0.1667, 0.1752], ["Ga", 0.3333, 0.5, 0.1752], ["Ga", 0.5, 0.8333, 0.1752], ["Ga", 0.5, 0.3333, 0.1752], ["Ga", 0.6667, 0.6667, 0.1752], ["Ga", 0.8333, 1.0, 0.1752], ["Ga", 0.6667, 0.1667, 0.1752], ["Ga", 0.8333, 0.5, 0.1752], ["Ga", 0.0, 0.8333, 0.1752], ["Ga", 1.0, 0.3333, 0.1752], ["N", 0.0, 0.5, 0.1896], ["N", 0.1667, 0.8333, 0.1896], ["N", 0.0, 0.0, 0.1896], ["N", 0.1667, 0.3333, 0.1896], ["N", 0.3333, 0.6667, 0.1896], ["N", 0.3333, 0.1667, 0.1896], ["N", 0.5, 0.5, 0.1896], ["N", 0.6667, 0.8333, 0.1896], ["N", 0.5, 0.0, 0.1896], ["N", 0.6667, 0.3333, 0.1896], ["N", 0.8333, 0.6667, 0.1896], ["N", 0.8333, 0.1667, 0.1896], ["Ga", 0.0, 0.5, 0.2336], ["Ga", 0.1667, 0.8333, 0.2336], ["Ga", 0.0, 0.0, 0.2336], ["Ga", 0.1667, 0.3333, 0.2336], ["Ga", 0.3333, 0.6667, 0.2336], ["Ga", 0.3333, 0.1667, 0.2336], ["Ga", 0.5, 0.5, 0.2336], ["Ga", 0.6667, 0.8333, 0.2336], ["Ga", 0.5, 0.0, 0.2336], ["Ga", 0.6667, 0.3333, 0.2336], ["Ga", 0.8333, 0.6667, 0.2336], ["Ga", 0.8333, 0.1667, 0.2336], ["N", 0.1667, 0.6667, 0.248], ["N", 0.3333, 1.0, 0.248], ["N", 0.1667, 0.1667, 0.248], ["N", 0.3333, 0.5, 0.248], ["N", 0.5, 0.8333, 0.248], ["N", 0.5, 0.3333, 0.248], ["N", 0.6667, 0.6667, 0.248], ["N", 0.8333, 1.0, 0.248], ["N", 0.6667, 0.1667, 0.248], ["N", 0.8333, 0.5, 0.248], ["N", 0.0, 0.8333, 0.248], ["N", 1.0, 0.3333, 0.248], ["H", 0.3333, 1.0, 0.2709], ["H", 0.1667, 0.1667, 0.2709], ["H", 0.3333, 0.5, 0.2709], ["H", 0.5, 0.8333, 0.2709], ["H", 0.6667, 0.6667, 0.2709], ["H", 0.6667, 0.1667, 0.2709], ["H", 0.8333, 0.5, 0.2709], ["H", 0.0, 0.8333, 0.2709], ["H", 1.0, 0.3333, 0.2709], ["N", 0.017, 0.6689, 0.736], ["O", 0.9942, 0.1993, 0.7829], ["O", 0.1194, 0.8133, 0.9577], ["O", 0.6905, 0.296, 0.7859], ["O", 0.273, 0.2102, 0.7754], ["O", 0.969, 0.6438, 0.8419], ["O", 0.1725, 0.3194, 0.7226], ["O", 0.6754, 0.8287, 0.9574], ["O", 0.413, 0.517, 0.9039], ["Zr", 0.0767, 0.5726, 0.8735], ["Al", 0.8404, 0.3351, 0.9452], ["O", 0.0433, 0.9949, 0.6729], ["Zr", 0.4067, 0.4528, 0.8157], ["O", 0.7339, 0.4646, 0.862], ["O", 0.7096, 0.9121, 0.8603], ["Al", 0.8373, 0.8356, 0.9446], ["O", 0.4861, 0.9297, 0.8276], ["Zr", 0.8276, 0.2209, 0.7635], ["Zr", 0.5386, 0.3619, 0.6966], ["O", 0.0013, 0.5075, 0.6753], ["N", 0.1978, 0.8286, 0.6774], ["O", 0.4642, 0.8441, 0.7184], ["Al", 0.8216, 0.6303, 0.8817], ["Zr", 0.5331, 0.2994, 0.8622], ["Al", 0.1082, 0.8557, 0.7523], ["O", 0.1452, 0.3232, 0.9559], ["N", 0.5406, 0.5025, 0.7811], ["O", 0.0545, 0.9757, 0.8441], ["O", 0.9356, 0.3862, 0.8512], ["Zr", 0.794, 0.1934, 0.8782], ["O", 0.6665, 0.2327, 0.8407], ["Al", 0.5816, 0.1182, 0.8102], ["O", 0.6363, 0.0877, 0.7411], ["O", 0.2119, 0.5714, 0.7213], ["Zr", 0.8235, 0.4411, 0.8209], ["O", 0.4073, 0.2159, 0.7262], ["O", 0.6703, 0.4231, 0.7351], ["O", 0.8553, 0.0851, 0.9075], ["Zr", 0.229, 0.0269, 0.6983], ["N", 0.9822, 0.0029, 0.9598], ["O", 0.1979, 0.5142, 0.8461], ["O", 0.2561, 0.5118, 0.7925], ["Zr", 0.6803, 0.003, 0.7032], ["O", 0.3579, 0.1832, 0.6707], ["O", 0.3633, 0.0844, 0.8507], ["Zr", 0.4014, 0.9489, 0.8738], ["O", 0.319, 0.1327, 0.9584], ["O", 0.1657, 0.5545, 0.9107], ["O", 0.8493, 0.5934, 0.7892], ["Zr", 0.611, 0.6883, 0.7565], ["O", 0.4736, 0.4743, 0.6705], ["Al", 0.9771, 0.659, 0.943], ["O", 0.2465, 0.7541, 0.8567], ["O", 0.3756, 0.6871, 0.9599], ["Zr", 0.8697, 0.854, 0.7027], ["O", 0.9575, 0.6319, 0.9039], ["Zr", 0.2822, 0.5085, 0.9344], ["Zr", 0.998, 0.3257, 0.6981], ["Al", 0.3643, 0.8244, 0.6858], ["O", 0.895, 0.1461, 0.7266], ["O", 0.8724, 0.3454, 0.9074], ["O", 0.8702, 0.2027, 0.96], ["O", 0.9381, 0.3929, 0.736], ["Zr", 0.9252, 0.9865, 0.8754], ["O", 0.7191, 0.0819, 0.7993], ["Zr", 0.1149, 0.5581, 0.7586], ["O", 0.4584, 0.2878, 0.8173], ["O", 0.9631, 0.505, 0.9604], ["O", 0.8337, 0.1763, 0.6731], ["N", 0.103, 0.9108, 0.791], ["Zr", 0.6611, 0.8906, 0.8159], ["O", 0.5195, 0.9819, 0.9579], ["Zr", 0.237, 0.0932, 0.8165], ["O", 0.4861, 0.5578, 0.7247], ["Zr", 0.9334, 0.7864, 0.8163], ["O", 0.2782, 0.9291, 0.7344], ["O", 0.469, 0.4788, 0.9581], ["O", 0.5011, 0.3108, 0.9084], ["O", 0.9701, 0.4152, 0.7939], ["O", 0.2144, 0.2688, 0.8285], ["Al", 0.5283, 0.4702, 0.9223], ["O", 0.1629, 0.3701, 0.6689], ["Al", 0.9888, 0.1533, 0.9377], ["O", 0.9306, 0.8585, 0.9104], ["Al", 0.5264, 0.8358, 0.9418], ["N", 0.3077, 0.9759, 0.91], ["O", 0.7873, 0.7012, 0.7365], ["Zr", 0.1018, 0.1617, 0.751], ["N", 0.0594, 0.9734, 0.7293], ["Zr", 0.4344, 0.9193, 0.7574], ["O", 0.6626, 0.3344, 0.6715], ["O", 0.3595, 0.6748, 0.6696], ["Al", 0.8275, 0.5743, 0.7487], ["Zr", 0.5776, 0.6865, 0.8758], ["O", 0.5171, 0.7974, 0.7786], ["O", 0.7301, 0.8752, 0.6728], ["Zr", 0.0652, 0.3262, 0.8238], ["Zr", 0.3196, 0.6965, 0.819], ["O", 0.5073, 0.4785, 0.856], ["O", 0.7245, 0.8803, 0.7289], ["N", 0.5841, 0.112, 0.8931], ["O", 0.9373, 0.1586, 0.8506], ["Zr", 0.5076, 0.3023, 0.7681], ["O", 0.5101, 0.7948, 0.9034], ["O", 0.1032, 0.1314, 0.9075], ["O", 0.2489, 0.7487, 0.7803], ["O", 0.6725, 0.3001, 0.9582], ["O", 0.6799, 0.6135, 0.9066], ["Zr", 0.3298, 0.5096, 0.6974], ["Zr", 0.154, 0.0034, 0.93], ["O", 0.8381, 0.6821, 0.9597], ["O", 0.7706, 0.8118, 0.7968], ["O", 0.5141, 0.9793, 0.6713], ["O", 0.4919, 0.6817, 0.8329], ["Zr", 0.4892, 0.131, 0.9306], ["Al", 0.0283, 0.667, 0.6928], ["O", 0.8015, 0.7519, 0.8588], ["O", 0.8867, 0.6941, 0.6772], ["O", 0.4419, 0.0792, 0.7847]]}, "structure_after_r2scan": {"lattice_angstrom": [[9.567, 5.524, 0.0], [-9.567, 5.524, 0.0], [0.0, 0.0, 44.475]], "sites_fractional": [["Ga", 0.0028, 0.5017, 0.6322], ["Ga", 0.1721, 0.8341, 0.6333], ["Ga", 0.0085, 0.0022, 0.6319], ["Ga", 0.1673, 0.3369, 0.6287], ["Ga", 0.3388, 0.6672, 0.6281], ["Ga", 0.3394, 0.171, 0.6293], ["Ga", 0.5, 0.4984, 0.6297], ["Ga", 0.6767, 0.8397, 0.632], ["Ga", 0.5056, 0.0024, 0.63], ["Ga", 0.67, 0.3349, 0.6306], ["Ga", 0.8419, 0.6702, 0.6337], ["Ga", 0.8348, 0.168, 0.6307], ["N", 0.1695, 0.6673, 0.6168], ["N", 0.3363, 0.0002, 0.6167], ["N", 0.1708, 0.1705, 0.6165], ["N", 0.3364, 0.5009, 0.6149], ["N", 0.5085, 0.8356, 0.616], ["N", 0.5049, 0.3359, 0.6152], ["N", 0.6726, 0.6685, 0.6188], ["N", 0.8425, 0.005, 0.6167], ["N", 0.6695, 0.1685, 0.6161], ["N", 0.8375, 0.5038, 0.6175], ["N", 0.0058, 0.8339, 0.6172], ["N", 0.9986, 0.3357, 0.6161], ["Ga", 0.1662, 0.6669, 0.5729], ["Ga", 0.3331, 0.9992, 0.5728], ["Ga", 0.1666, 0.1666, 0.5726], ["Ga", 0.3338, 0.5, 0.5717], ["Ga", 0.5019, 0.8341, 0.5724], ["Ga", 0.5008, 0.3336, 0.572], ["Ga", 0.6684, 0.6674, 0.5736], ["Ga", 0.835, 0.001, 0.5729], ["Ga", 0.667, 0.167, 0.5725], ["Ga", 0.8342, 0.5012, 0.5733], ["Ga", 0.0009, 0.8331, 0.5733], ["Ga", 0.9991, 0.3339, 0.5725], ["N", 0.0, 0.5, 0.5581], ["N", 0.1667, 0.8333, 0.5581], ["N", 0.0, 0.0, 0.5581], ["N", 0.1667, 0.3333, 0.5581], ["N", 0.3333, 0.6667, 0.5581], ["N", 0.3333, 0.1667, 0.5581], ["N", 0.5, 0.5, 0.5581], ["N", 0.6667, 0.8333, 0.5581], ["N", 0.5, 0.0, 0.5581], ["N", 0.6667, 0.3333, 0.5581], ["N", 0.8333, 0.6667, 0.5581], ["N", 0.8333, 0.1667, 0.5581], ["Ga", 0.0, 0.5, 0.5141], ["Ga", 0.1667, 0.8333, 0.5141], ["Ga", 0.0, 0.0, 0.5141], ["Ga", 0.1667, 0.3333, 0.5141], ["Ga", 0.3333, 0.6667, 0.5141], ["Ga", 0.3333, 0.1667, 0.5141], ["Ga", 0.5, 0.5, 0.5141], ["Ga", 0.6667, 0.8333, 0.5141], ["Ga", 0.5, 0.0, 0.5141], ["Ga", 0.6667, 0.3333, 0.5141], ["Ga", 0.8333, 0.6667, 0.5141], ["Ga", 0.8333, 0.1667, 0.5141], ["N", 0.1667, 0.6667, 0.4997], ["N", 0.3333, 1.0, 0.4997], ["N", 0.1667, 0.1667, 0.4997], ["N", 0.3333, 0.5, 0.4997], ["N", 0.5, 0.8333, 0.4997], ["N", 0.5, 0.3333, 0.4997], ["N", 0.6667, 0.6667, 0.4997], ["N", 0.8333, 1.0, 0.4997], ["N", 0.6667, 0.1667, 0.4997], ["N", 0.8333, 0.5, 0.4997], ["N", 0.0, 0.8333, 0.4997], ["N", 1.0, 0.3333, 0.4997], ["Ga", 0.1667, 0.6667, 0.4557], ["Ga", 0.3333, 1.0, 0.4557], ["Ga", 0.1667, 0.1667, 0.4557], ["Ga", 0.3333, 0.5, 0.4557], ["Ga", 0.5, 0.8333, 0.4557], ["Ga", 0.5, 0.3333, 0.4557], ["Ga", 0.6667, 0.6667, 0.4557], ["Ga", 0.8333, 1.0, 0.4557], ["Ga", 0.6667, 0.1667, 0.4557], ["Ga", 0.8333, 0.5, 0.4557], ["Ga", 0.0, 0.8333, 0.4557], ["Ga", 1.0, 0.3333, 0.4557], ["N", 0.0, 0.5, 0.4413], ["N", 0.1667, 0.8333, 0.4413], ["N", 0.0, 0.0, 0.4413], ["N", 0.1667, 0.3333, 0.4413], ["N", 0.3333, 0.6667, 0.4413], ["N", 0.3333, 0.1667, 0.4413], ["N", 0.5, 0.5, 0.4413], ["N", 0.6667, 0.8333, 0.4413], ["N", 0.5, 0.0, 0.4413], ["N", 0.6667, 0.3333, 0.4413], ["N", 0.8333, 0.6667, 0.4413], ["N", 0.8333, 0.1667, 0.4413], ["Ga", 0.0, 0.5, 0.3973], ["Ga", 0.1667, 0.8333, 0.3973], ["Ga", 0.0, 0.0, 0.3973], ["Ga", 0.1667, 0.3333, 0.3973], ["Ga", 0.3333, 0.6667, 0.3973], ["Ga", 0.3333, 0.1667, 0.3973], ["Ga", 0.5, 0.5, 0.3973], ["Ga", 0.6667, 0.8333, 0.3973], ["Ga", 0.5, 0.0, 0.3973], ["Ga", 0.6667, 0.3333, 0.3973], ["Ga", 0.8333, 0.6667, 0.3973], ["Ga", 0.8333, 0.1667, 0.3973], ["N", 0.1667, 0.6667, 0.3829], ["N", 0.3333, 1.0, 0.3829], ["N", 0.1667, 0.1667, 0.3829], ["N", 0.3333, 0.5, 0.3829], ["N", 0.5, 0.8333, 0.3829], ["N", 0.5, 0.3333, 0.3829], ["N", 0.6667, 0.6667, 0.3829], ["N", 0.8333, 1.0, 0.3829], ["N", 0.6667, 0.1667, 0.3829], ["N", 0.8333, 0.5, 0.3829], ["N", 0.0, 0.8333, 0.3829], ["N", 1.0, 0.3333, 0.3829], ["H", 0.3333, 1.0, 0.36], ["H", 0.1667, 0.1667, 0.36], ["H", 0.3333, 0.5, 0.36], ["H", 0.5, 0.8333, 0.36], ["H", 0.6667, 0.6667, 0.36], ["H", 0.6667, 0.1667, 0.36], ["H", 0.8333, 0.5, 0.36], ["H", 0.0, 0.8333, 0.36], ["H", 1.0, 0.3333, 0.36], ["Ga", 0.9945, 0.4996, 0.0016], ["Ga", 0.1589, 0.8317, 0.9982], ["Ga", 0.9952, 0.9998, 0.0005], ["Ga", 0.1592, 0.3283, 0.9987], ["Ga", 0.3338, 0.6681, 0.0014], ["Ga", 0.3271, 0.1625, 0.9992], ["Ga", 0.4936, 0.4952, 0.9986], ["Ga", 0.6658, 0.8323, 0.0006], ["Ga", 0.4993, 0.9964, 0.9997], ["Ga", 0.6619, 0.3284, 0.9996], ["Ga", 0.829, 0.6658, 0.0018], ["Ga", 0.832, 0.1656, 0.0006], ["N", 0.1644, 0.667, 0.0134], ["N", 0.33, 0.995, 0.0132], ["N", 0.1645, 0.1672, 0.0144], ["N", 0.327, 0.4962, 0.0136], ["N", 0.5002, 0.8323, 0.015], ["N", 0.4959, 0.3294, 0.0133], ["N", 0.6599, 0.6626, 0.0141], ["N", 0.8276, 0.9992, 0.0155], ["N", 0.6638, 0.1635, 0.0145], ["N", 0.8261, 0.4973, 0.015], ["N", 0.9965, 0.8328, 0.0154], ["N", 0.9984, 0.3348, 0.0148], ["Ga", 0.1664, 0.6674, 0.058], ["Ga", 0.3327, 0.9991, 0.0576], ["Ga", 0.1667, 0.1671, 0.0581], ["Ga", 0.3321, 0.4987, 0.0578], ["Ga", 0.5008, 0.8339, 0.0587], ["Ga", 0.4996, 0.3328, 0.0577], ["Ga", 0.6655, 0.666, 0.0582], ["Ga", 0.8327, 0.0001, 0.0587], ["Ga", 0.6665, 0.1662, 0.0583], ["Ga", 0.8318, 0.4994, 0.0587], ["Ga", 0.0002, 0.8338, 0.0586], ["Ga", 0.0004, 0.3335, 0.0585], ["N", 0.0, 0.5, 0.0728], ["N", 0.1667, 0.8333, 0.0728], ["N", 0.0, 0.0, 0.0728], ["N", 0.1667, 0.3333, 0.0728], ["N", 0.3333, 0.6667, 0.0728], ["N", 0.3333, 0.1667, 0.0728], ["N", 0.5, 0.5, 0.0728], ["N", 0.6667, 0.8333, 0.0728], ["N", 0.5, 0.0, 0.0728], ["N", 0.6667, 0.3333, 0.0728], ["N", 0.8333, 0.6667, 0.0728], ["N", 0.8333, 0.1667, 0.0728], ["Ga", 0.0, 0.5, 0.1168], ["Ga", 0.1667, 0.8333, 0.1168], ["Ga", 0.0, 0.0, 0.1168], ["Ga", 0.1667, 0.3333, 0.1168], ["Ga", 0.3333, 0.6667, 0.1168], ["Ga", 0.3333, 0.1667, 0.1168], ["Ga", 0.5, 0.5, 0.1168], ["Ga", 0.6667, 0.8333, 0.1168], ["Ga", 0.5, 0.0, 0.1168], ["Ga", 0.6667, 0.3333, 0.1168], ["Ga", 0.8333, 0.6667, 0.1168], ["Ga", 0.8333, 0.1667, 0.1168], ["N", 0.1667, 0.6667, 0.1312], ["N", 0.3333, 1.0, 0.1312], ["N", 0.1667, 0.1667, 0.1312], ["N", 0.3333, 0.5, 0.1312], ["N", 0.5, 0.8333, 0.1312], ["N", 0.5, 0.3333, 0.1312], ["N", 0.6667, 0.6667, 0.1312], ["N", 0.8333, 1.0, 0.1312], ["N", 0.6667, 0.1667, 0.1312], ["N", 0.8333, 0.5, 0.1312], ["N", 0.0, 0.8333, 0.1312], ["N", 1.0, 0.3333, 0.1312], ["Ga", 0.1667, 0.6667, 0.1752], ["Ga", 0.3333, 1.0, 0.1752], ["Ga", 0.1667, 0.1667, 0.1752], ["Ga", 0.3333, 0.5, 0.1752], ["Ga", 0.5, 0.8333, 0.1752], ["Ga", 0.5, 0.3333, 0.1752], ["Ga", 0.6667, 0.6667, 0.1752], ["Ga", 0.8333, 1.0, 0.1752], ["Ga", 0.6667, 0.1667, 0.1752], ["Ga", 0.8333, 0.5, 0.1752], ["Ga", 0.0, 0.8333, 0.1752], ["Ga", 1.0, 0.3333, 0.1752], ["N", 0.0, 0.5, 0.1896], ["N", 0.1667, 0.8333, 0.1896], ["N", 0.0, 0.0, 0.1896], ["N", 0.1667, 0.3333, 0.1896], ["N", 0.3333, 0.6667, 0.1896], ["N", 0.3333, 0.1667, 0.1896], ["N", 0.5, 0.5, 0.1896], ["N", 0.6667, 0.8333, 0.1896], ["N", 0.5, 0.0, 0.1896], ["N", 0.6667, 0.3333, 0.1896], ["N", 0.8333, 0.6667, 0.1896], ["N", 0.8333, 0.1667, 0.1896], ["Ga", 0.0, 0.5, 0.2336], ["Ga", 0.1667, 0.8333, 0.2336], ["Ga", 0.0, 0.0, 0.2336], ["Ga", 0.1667, 0.3333, 0.2336], ["Ga", 0.3333, 0.6667, 0.2336], ["Ga", 0.3333, 0.1667, 0.2336], ["Ga", 0.5, 0.5, 0.2336], ["Ga", 0.6667, 0.8333, 0.2336], ["Ga", 0.5, 0.0, 0.2336], ["Ga", 0.6667, 0.3333, 0.2336], ["Ga", 0.8333, 0.6667, 0.2336], ["Ga", 0.8333, 0.1667, 0.2336], ["N", 0.1667, 0.6667, 0.248], ["N", 0.3333, 1.0, 0.248], ["N", 0.1667, 0.1667, 0.248], ["N", 0.3333, 0.5, 0.248], ["N", 0.5, 0.8333, 0.248], ["N", 0.5, 0.3333, 0.248], ["N", 0.6667, 0.6667, 0.248], ["N", 0.8333, 1.0, 0.248], ["N", 0.6667, 0.1667, 0.248], ["N", 0.8333, 0.5, 0.248], ["N", 0.0, 0.8333, 0.248], ["N", 1.0, 0.3333, 0.248], ["H", 0.3333, 1.0, 0.2709], ["H", 0.1667, 0.1667, 0.2709], ["H", 0.3333, 0.5, 0.2709], ["H", 0.5, 0.8333, 0.2709], ["H", 0.6667, 0.6667, 0.2709], ["H", 0.6667, 0.1667, 0.2709], ["H", 0.8333, 0.5, 0.2709], ["H", 0.0, 0.8333, 0.2709], ["H", 1.0, 0.3333, 0.2709], ["N", 0.0057, 0.6658, 0.736], ["O", 0.9791, 0.1965, 0.7827], ["O", 0.1139, 0.8107, 0.9572], ["O", 0.6766, 0.2927, 0.786], ["O", 0.2567, 0.2012, 0.775], ["O", 0.9547, 0.6391, 0.8422], ["O", 0.1606, 0.3123, 0.7222], ["O", 0.6678, 0.8263, 0.9572], ["O", 0.4023, 0.5108, 0.9037], ["Zr", 0.0637, 0.5668, 0.8733], ["Al", 0.8333, 0.3337, 0.945], ["O", 0.0359, 0.9922, 0.6728], ["Zr", 0.3901, 0.4496, 0.8156], ["O", 0.7199, 0.4614, 0.862], ["O", 0.6958, 0.907, 0.8606], ["Al", 0.8289, 0.8321, 0.9443], ["O", 0.473, 0.9274, 0.8273], ["Zr", 0.8127, 0.2179, 0.7635], ["Zr", 0.5292, 0.357, 0.6967], ["O", 0.9943, 0.5059, 0.6748], ["N", 0.1896, 0.8264, 0.6774], ["O", 0.4534, 0.8404, 0.7188], ["Al", 0.811, 0.6269, 0.8816], ["Zr", 0.5176, 0.2994, 0.8614], ["Al", 0.097, 0.8518, 0.7527], ["O", 0.1395, 0.3214, 0.9557], ["N", 0.5214, 0.4981, 0.7806], ["O", 0.0396, 0.9732, 0.8434], ["O", 0.921, 0.3808, 0.851], ["Zr", 0.7815, 0.1891, 0.8782], ["O", 0.65, 0.2299, 0.8409], ["Al", 0.5678, 0.115, 0.8104], ["O", 0.6238, 0.0847, 0.7407], ["O", 0.1947, 0.5614, 0.7211], ["Zr", 0.8094, 0.4373, 0.8211], ["O", 0.3958, 0.2128, 0.7263], ["O", 0.6582, 0.4185, 0.7353], ["O", 0.8475, 0.0843, 0.9074], ["Zr", 0.2188, 0.0244, 0.6987], ["N", 0.9733, 0.0001, 0.9595], ["O", 0.1837, 0.5091, 0.8455], ["O", 0.2405, 0.5087, 0.7919], ["Zr", 0.672, 0.0013, 0.7033], ["O", 0.3515, 0.1773, 0.6706], ["O", 0.3524, 0.0822, 0.8506], ["Zr", 0.3893, 0.9448, 0.8736], ["O", 0.3113, 0.1308, 0.9583], ["O", 0.1549, 0.5482, 0.9102], ["O", 0.8347, 0.5899, 0.7892], ["Zr", 0.6006, 0.6864, 0.7568], ["O", 0.4643, 0.4697, 0.6707], ["Al", 0.9703, 0.6566, 0.9428], ["O", 0.2341, 0.7492, 0.8569], ["O", 0.3671, 0.6855, 0.9597], ["Zr", 0.8594, 0.8491, 0.703], ["O", 0.947, 0.6283, 0.9038], ["Zr", 0.2743, 0.5073, 0.9341], ["Zr", 0.9892, 0.3247, 0.6985], ["Al", 0.3564, 0.823, 0.6862], ["O", 0.8819, 0.1438, 0.7264], ["O", 0.859, 0.3425, 0.907], ["O", 0.8638, 0.2019, 0.9597], ["O", 0.9257, 0.3901, 0.736], ["Zr", 0.9126, 0.982, 0.8752], ["O", 0.7048, 0.0791, 0.7993], ["Zr", 0.1019, 0.5529, 0.759], ["O", 0.4422, 0.2856, 0.8167], ["O", 0.9574, 0.5031, 0.9601], ["O", 0.8286, 0.1756, 0.6727], ["N", 0.0898, 0.9046, 0.7913], ["Zr", 0.6476, 0.8885, 0.8162], ["O", 0.5117, 0.9796, 0.9578], ["Zr", 0.2233, 0.0882, 0.8162], ["O", 0.4771, 0.5589, 0.7245], ["Zr", 0.9183, 0.7815, 0.8163], ["O", 0.267, 0.9259, 0.7346], ["O", 0.4622, 0.477, 0.9582], ["O", 0.4909, 0.3072, 0.9079], ["O", 0.9554, 0.412, 0.7937], ["O", 0.1987, 0.2652, 0.8276], ["Al", 0.5185, 0.4661, 0.9224], ["O", 0.1547, 0.3683, 0.6689], ["Al", 0.9803, 0.1505, 0.9375], ["O", 0.9203, 0.855, 0.91], ["Al", 0.5181, 0.8333, 0.9417], ["N", 0.2991, 0.9771, 0.9097], ["O", 0.7743, 0.6956, 0.7363], ["Zr", 0.0865, 0.1563, 0.751], ["N", 0.0474, 0.9682, 0.7295], ["Zr", 0.4229, 0.9166, 0.7576], ["O", 0.6566, 0.3354, 0.6714], ["O", 0.3509, 0.6729, 0.6698], ["Al", 0.8157, 0.5703, 0.7488], ["Zr", 0.5664, 0.6826, 0.8759], ["O", 0.5053, 0.7941, 0.7789], ["O", 0.7224, 0.8737, 0.6727], ["Zr", 0.0484, 0.3201, 0.8235], ["Zr", 0.3064, 0.6932, 0.8189], ["O", 0.4945, 0.4761, 0.8555], ["O", 0.7145, 0.8771, 0.7287], ["N", 0.573, 0.1002, 0.8936], ["O", 0.9198, 0.1512, 0.8499], ["Zr", 0.4935, 0.2989, 0.7683], ["O", 0.4968, 0.7871, 0.9038], ["O", 0.0949, 0.1292, 0.9073], ["O", 0.2377, 0.7454, 0.78], ["O", 0.6662, 0.2995, 0.9581], ["O", 0.6692, 0.6097, 0.9066], ["Zr", 0.3195, 0.507, 0.6978], ["Zr", 0.1461, 0.0031, 0.9299], ["O", 0.8329, 0.6807, 0.9596], ["O", 0.7571, 0.8095, 0.7968], ["O", 0.5071, 0.9766, 0.6712], ["O", 0.4779, 0.6792, 0.8332], ["Zr", 0.482, 0.1289, 0.9302], ["Al", 0.0195, 0.664, 0.6929], ["O", 0.7885, 0.7475, 0.8589], ["O", 0.8793, 0.6922, 0.6767], ["O", 0.429, 0.0762, 0.7847]]}, "definitions": "The barrier for holes is the channel's valence edge less the insulator's, and that for electrons is the insulator's conduction edge less the channel's. By our own rule, the glass's valence edge passes over one filled level for every 20 anions, which in oxides usually puts it 0.2 to 0.7 eV under the highest, and with nitrogen can put it further. Its conduction edge passes over up to as many empty levels that are spread over fewer than ten atoms.", "run_times": ["r²SCAN and HSE06 on the channel's crystal (4 atoms): 11 s on 16 vCPUs (Intel Xeon).", "melt, quench and vibrations of the glass with PET-MAD, 6 runs (110 atoms): 2,106 to 2,464 s each on 4 vCPUs (AMD EPYC).", "r²SCAN relaxation of the glass in the DFT code, 6 runs (110 atoms): 130 to 495 s each on 16 vCPUs (AMD EPYC, Intel Xeon).", "levels of the glass in the DFT code, once with HSE06 and twice with dielectric-dependent PBE0, 6 runs (110 atoms): 239 to 663 s each on 16 vCPUs (AMD EPYC, Intel Xeon).", "melt and quench of the insulator on the channel with PET-MAD, 10 runs (287 atoms): 683 to 1,564 s each on 16 vCPUs (AMD EPYC, Intel Xeon).", "r²SCAN relaxation of the stack in the DFT code, 10 runs (377 atoms): 298 to 596 s each on 16 vCPUs (AMD EPYC, Intel Xeon)."]}